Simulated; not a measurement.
{"material": "amorphous Hf₀.₉Ti₀.₁O₂ on SiGe", "family": "amorphous insulators on silicon, germanium and other cubic channels", "design": {"channel": "SiGe", "host": "Hf", "guest": "Ti", "share": 0.1, "nitrogen": 0}, "what": "one periodic stack of amorphous Hf₀.₉Ti₀.₁O₂ and SiGe(001), with two interfaces", "formula": "Hf35Ti4Ge44O94Si44", "method": "A stack is periodic, with two abrupt interfaces on SiGe(001), and has no native oxide, interlayer, hydrogen or fixed charge. The insulator has just enough extra anions to take the electrons of the faces' cut bonds. The channel is an unstrained, ordered cell of eight atoms, and not a random alloy. The insulator was melted and quenched between the faces by the learned potential PET-MAD, with every mass set to 25 u, under restraints that keep the channel whole, its back bonds free of anions, the anions apart and the film unpolarised. Then r²SCAN relaxed it for up to about eight steps at one k-point, with the channel's inner planes held, and lined up the two sides by the potentials at their atoms. The insulator's edges are medians over 6 cells of the glass alone, which PET-MAD quenched and r²SCAN relaxed. They are from PBE0 with 1/ε∞ of exact exchange, in one snapshot of PET-MAD's zero-point and 300 K vibrations. The channel's edges are HSE06's at r²SCAN's lattice, with the valence edge raised as spin–orbit coupling raises r²SCAN's. The code is our DFT code, but for the channel's lattice and spin–orbit shift and the glass's ε∞, which are VASP's.", "check_against_measurements": {"summary": "This method failed its check, against internal photoemission from one group on 12 channels and photoemission from seven groups on silicon. Between channels, a change in the insulator's conduction edge over the channel's valence edge was 0.68 eV off (root mean square), where 0.5 was allowed and predicting no change gives 0.70. A change of insulator was 0.69 eV off for electrons, against 0.64, and 0.87 for holes, against 0.92. Without silica, both were about twice as far off as predicting no change. Against internal photoemission, the conduction edges of insulators other than silica lay 0.5 eV too low on silicon, on average, and 0.5 eV too high on germanium. Barriers for holes were 0.7 eV too high on average, and Al₂O₃'s and HfO₂'s on silicon 0.9 to 2.3 eV too high. Nine of the alloy channels weren't compared, SiGe among them. The channel's gap, which the barrier for electrons subtracts, is unchecked, as are the density, the permittivity and the bonds.", "properties": {}}, "caveats": ["The potential feels no long-range field, and it sets where the ions near the interface end up, and so the interface's dipole. Melting eight pairs again in r²SCAN moved their mean barriers by up to 0.7 eV, and the standard errors leave that out.", "A stack has a gap if r²SCAN gives it over 0.3 eV at its one k-point. The others are averaged in, and the mean is unsound if they are the majority.", "By our own rule, a cell is partly crystallised if its cations' strongest Bragg peak is over half a perfect crystal's. Glassy ones have 0.15 to 0.4 of it, and some lie between.", "The hybrid's gaps of these glasses can miss those of real films by about 2 eV either way. Silica's is 9.9 eV against a measured 8.9 (Afanas'ev and Stesmans, 2000)."], "this_stack": {"electron_barrier_ev": 2.149, "hole_barrier_ev": 2.794, "r2scan_gap_at_one_k_point_ev": 0.683}, "mean_of_all_stacks": {"electron_barrier_ev": 1.867, "hole_barrier_ev": 3.077, "percent_with_a_gap": 100.0}, "partly_crystallised": false, "strongest_bragg_peak_of_the_cations": 0.207, "mean_atom_of_the_channel_faces": {"bonds_to_insulator_anions": 2.0, "bonds_to_insulator_cations": 0.0, "bonds_along_the_face": 0.0, "share_with_under_four_bonds": 0.062}, "largest_force_left_ev_angstrom": 0.562, "quench_ps": 14.1, "structure_from_learned_potential": {"lattice_angstrom": [[11.106, 0.0, 0.0], [0.0, 11.106, 0.0], [0.0, 0.0, 29.833]], "sites_fractional": [["Si", 0.9748, 0.9635, 0.4716], ["Ge", 0.2485, 0.2397, 0.4593], ["Si", 0.0079, 0.524, 0.4715], ["Ge", 0.2317, 0.7197, 0.4731], ["Si", 0.5188, 0.0202, 0.4704], ["Ge", 0.7208, 0.2318, 0.462], ["Si", 0.5088, 0.488, 0.459], ["Ge", 0.7611, 0.7567, 0.4633], ["Si", 0.1178, 0.385, 0.423], ["Ge", 0.3888, 0.1183, 0.4174], ["Si", 0.118, 0.867, 0.4238], ["Ge", 0.3803, 0.6236, 0.4207], ["Si", 0.616, 0.3645, 0.4112], ["Ge", 0.8858, 0.1191, 0.4244], ["Si", 0.6152, 0.8771, 0.4218], ["Ge", 0.8833, 0.6228, 0.4175], ["Si", 0.0024, 0.2516, 0.3757], ["Ge", 0.2451, 0.995, 0.3754], ["Si", 0.0054, 0.7498, 0.3722], ["Ge", 0.2461, 0.5022, 0.3741], ["Si", 0.4975, 0.2426, 0.3682], ["Ge", 0.7481, 0.0014, 0.3751], ["Si", 0.5006, 0.7515, 0.3737], ["Ge", 0.7482, 0.4987, 0.3721], ["Si", 0.1223, 0.125, 0.3257], ["Ge", 0.3778, 0.375, 0.3257], ["Si", 0.1223, 0.625, 0.3257], ["Ge", 0.3778, 0.875, 0.3257], ["Si", 0.6223, 0.125, 0.3257], ["Ge", 0.8778, 0.375, 0.3257], ["Si", 0.6223, 0.625, 0.3257], ["Ge", 0.8778, 0.875, 0.3257], ["Si", 0.0027, 0.0, 0.2792], ["Ge", 0.2472, 0.25, 0.2792], ["Si", 0.0027, 0.5, 0.2792], ["Ge", 0.2472, 0.75, 0.2792], ["Si", 0.5027, 0.0, 0.2792], ["Ge", 0.7472, 0.25, 0.2792], ["Si", 0.5027, 0.5, 0.2792], ["Ge", 0.7472, 0.75, 0.2792], ["Si", 0.1223, 0.375, 0.2327], ["Ge", 0.3778, 0.125, 0.2327], ["Si", 0.1223, 0.875, 0.2327], ["Ge", 0.3778, 0.625, 0.2327], ["Si", 0.6223, 0.375, 0.2327], ["Ge", 0.8778, 0.125, 0.2327], ["Si", 0.6223, 0.875, 0.2327], ["Ge", 0.8778, 0.625, 0.2327], ["Si", 0.0027, 0.25, 0.1861], ["Ge", 0.2472, 0.0, 0.1861], ["Si", 0.0027, 0.75, 0.1861], ["Ge", 0.2472, 0.5, 0.1861], ["Si", 0.5027, 0.25, 0.1861], ["Ge", 0.7472, 0.0, 0.1861], ["Si", 0.5027, 0.75, 0.1861], ["Ge", 0.7472, 0.5, 0.1861], ["Si", 0.1223, 0.125, 0.1396], ["Ge", 0.3778, 0.375, 0.1396], ["Si", 0.1223, 0.625, 0.1396], ["Ge", 0.3778, 0.875, 0.1396], ["Si", 0.6223, 0.125, 0.1396], ["Ge", 0.8778, 0.375, 0.1396], ["Si", 0.6223, 0.625, 0.1396], ["Ge", 0.8778, 0.875, 0.1396], ["Si", 0.0113, 0.9945, 0.0963], ["Ge", 0.2485, 0.2461, 0.0924], ["Si", 0.0016, 0.5031, 0.0915], ["Ge", 0.2484, 0.7532, 0.0901], ["Si", 0.5021, 0.0017, 0.0914], ["Ge", 0.7508, 0.2445, 0.0924], ["Si", 0.5102, 0.497, 0.092], ["Ge", 0.7537, 0.7392, 0.0925], ["Si", 0.1132, 0.3659, 0.0484], ["Ge", 0.3773, 0.1285, 0.0415], ["Si", 0.123, 0.8832, 0.0442], ["Ge", 0.3815, 0.6206, 0.0448], ["Si", 0.6207, 0.3631, 0.0442], ["Ge", 0.8932, 0.1176, 0.0521], ["Si", 0.6233, 0.8645, 0.0507], ["Ge", 0.8886, 0.6287, 0.0389], ["Si", 0.0111, 0.2298, 0.0022], ["Ge", 0.2247, 0.026, 0.9913], ["Si", 0.9906, 0.7895, 0.9944], ["Ge", 0.2608, 0.47, 0.0063], ["Si", 0.4777, 0.2706, 0.9936], ["Ge", 0.7754, 0.9766, 0.0113], ["Si", 0.5209, 0.8081, 0.9858], ["Ge", 0.7545, 0.4837, 0.0022], ["O", 0.0645, 0.2902, 0.8874], ["O", 0.7568, 0.095, 0.689], ["O", 0.5647, 0.0702, 0.7511], ["O", 0.3148, 0.5394, 0.7042], ["O", 0.0734, 0.6675, 0.7781], ["O", 0.3126, 0.8455, 0.6304], ["Ti", 0.0964, 0.5459, 0.5696], ["O", 0.9128, 0.2762, 0.9674], ["O", 0.4381, 0.1802, 0.8165], ["O", 0.3919, 0.9408, 0.7863], ["Hf", 0.7885, 0.356, 0.8096], ["O", 0.6306, 0.6177, 0.7702], ["O", 0.5755, 0.8366, 0.819], ["O", 0.2608, 0.1829, 0.635], ["Hf", 0.8874, 0.3818, 0.9136], ["O", 0.7754, 0.112, 0.5958], ["Hf", 0.2762, 0.3667, 0.7271], ["O", 0.1472, 0.6625, 0.6085], ["Hf", 0.0944, 0.8933, 0.8879], ["O", 0.4167, 0.4189, 0.4917], ["O", 0.075, 0.771, 0.9484], ["O", 0.3118, 0.2407, 0.8968], ["Hf", 0.7421, 0.9703, 0.7357], ["O", 0.1118, 0.6116, 0.4969], ["O", 0.4893, 0.6976, 0.8834], ["Hf", 0.3866, 0.8661, 0.5651], ["O", 0.4574, 0.9512, 0.8773], ["Hf", 0.3879, 0.8066, 0.8395], ["O", 0.4706, 0.4415, 0.8941], ["O", 0.6996, 0.6036, 0.6018], ["O", 0.8453, 0.4751, 0.8555], ["O", 0.0192, 0.4481, 0.6138], ["Hf", 0.0827, 0.2674, 0.6379], ["O", 0.2668, 0.0056, 0.5753], ["O", 0.8401, 0.866, 0.6169], ["O", 0.6093, 0.1286, 0.8736], ["O", 0.5622, 0.8362, 0.5795], ["O", 0.2004, 0.2034, 0.765], ["O", 0.7457, 0.0297, 0.8029], ["O", 0.7912, 0.4001, 0.5917], ["O", 0.0718, 0.9366, 0.7719], ["Hf", 0.0977, 0.609, 0.9108], ["Ti", 0.8706, 0.5198, 0.6272], ["O", 0.9397, 0.2602, 0.796], ["O", 0.2365, 0.5456, 0.9527], ["Hf", 0.4004, 0.5793, 0.9203], ["O", 0.2955, 0.7584, 0.5251], ["O", 0.4184, 0.2553, 0.7094], ["Hf", 0.6788, 0.2467, 0.5762], ["Hf", 0.7621, 0.605, 0.7256], ["O", 0.6189, 0.811, 0.9455], ["O", 0.8127, 0.2517, 0.8715], ["O", 0.2692, 0.6445, 0.8757], ["O", 0.8921, 0.6674, 0.6723], ["Hf", 0.4728, 0.6019, 0.7417], ["Ti", 0.1729, 0.1704, 0.903], ["O", 0.4455, 0.9632, 0.5111], ["O", 0.8533, 0.7394, 0.7641], ["O", 0.2245, 0.4559, 0.5618], ["O", 0.983, 0.5139, 0.9419], ["O", 0.7029, 0.2989, 0.7479], ["Hf", 0.9151, 0.6242, 0.8211], ["Hf", 0.0089, 0.8048, 0.7358], ["Hf", 0.4542, 0.9324, 0.7139], ["Hf", 0.536, 0.511, 0.6269], ["Hf", 0.3861, 0.3593, 0.5537], ["O", 0.3896, 0.3876, 0.9829], ["O", 0.0243, 0.9817, 0.5218], ["Hf", 0.8964, 0.0351, 0.6425], ["O", 0.1398, 0.1241, 0.4696], ["O", 0.4032, 0.756, 0.7083], ["O", 0.4964, 0.2076, 0.5755], ["O", 0.2853, 0.2349, 0.5201], ["O", 0.8499, 0.5031, 0.7718], ["Hf", 0.4402, 0.2049, 0.6428], ["O", 0.361, 0.6711, 0.7939], ["O", 0.4465, 0.6759, 0.984], ["O", 0.2225, 0.883, 0.8414], ["O", 0.9302, 0.6478, 0.5873], ["O", 0.568, 0.4361, 0.5635], ["Hf", 0.488, 0.2711, 0.8758], ["Hf", 0.8106, 0.076, 0.8628], ["Hf", 0.5488, 0.0208, 0.819], ["O", 0.6098, 0.3332, 0.8258], ["O", 0.1637, 0.118, 0.8428], ["O", 0.0618, 0.208, 0.5746], ["Hf", 0.2845, 0.6836, 0.6595], ["O", 0.7333, 0.315, 0.5141], ["Ti", 0.9984, 0.7581, 0.631], ["O", 0.4012, 0.3859, 0.6233], ["O", 0.7407, 0.4518, 0.9456], ["O", 0.9675, 0.0107, 0.8805], ["O", 0.4404, 0.4286, 0.7652], ["Hf", 0.1524, 0.1014, 0.5373], ["O", 0.454, 0.0311, 0.6583], ["O", 0.511, 0.2042, 0.9455], ["O", 0.4156, 0.6314, 0.6169], ["O", 0.0567, 0.9122, 0.6216], ["O", 0.2005, 0.423, 0.7873], ["O", 0.8808, 0.879, 0.9809], ["O", 0.7535, 0.6992, 0.521], ["O", 0.1403, 0.3653, 0.6886], ["Hf", 0.6536, 0.78, 0.8766], ["O", 0.7945, 0.7009, 0.8589], ["Hf", 0.7227, 0.7743, 0.5815], ["O", 0.445, 0.9304, 0.9742], ["Hf", 0.7369, 0.5037, 0.5349], ["O", 0.8097, 0.459, 0.6821], ["O", 0.9081, 0.2404, 0.6527], ["Hf", 0.2032, 0.5892, 0.8102], ["O", 0.1235, 0.1636, 0.9746], ["O", 0.2686, 0.9876, 0.7137], ["O", 0.6194, 0.1198, 0.4868], ["O", 0.6188, 0.2938, 0.6437], ["O", 0.1153, 0.7556, 0.6846], ["Hf", 0.5673, 0.0172, 0.93], ["Hf", 0.5275, 0.271, 0.7662], ["O", 0.6256, 0.8593, 0.7134], ["Hf", 0.2211, 0.0247, 0.7807], ["O", 0.0716, 0.5184, 0.8506], ["Hf", 0.7604, 0.2813, 0.6838], ["O", 0.2034, 0.999, 0.9302], ["O", 0.6278, 0.5423, 0.483], ["O", 0.8584, 0.877, 0.479], ["O", 0.9233, 0.4889, 0.5142], ["O", 0.8972, 0.9229, 0.7028], ["O", 0.0277, 0.7363, 0.8663], ["O", 0.0644, 0.0952, 0.6647], ["Hf", 0.1022, 0.2822, 0.8162], ["O", 0.7001, 0.0605, 0.9703], ["Hf", 0.2161, 0.0014, 0.646], ["O", 0.7142, 0.9449, 0.8905], ["O", 0.5927, 0.56, 0.6892]]}, "structure_after_r2scan": {"lattice_angstrom": [[11.106, 0.0, 0.0], [0.0, 11.106, 0.0], [0.0, 0.0, 29.833]], "sites_fractional": [["Si", 0.9718, 0.9688, 0.4714], ["Ge", 0.2474, 0.2455, 0.4604], ["Si", 0.0036, 0.5283, 0.471], ["Ge", 0.2276, 0.7244, 0.4738], ["Si", 0.5162, 0.0203, 0.4693], ["Ge", 0.7152, 0.234, 0.4622], ["Si", 0.5051, 0.4893, 0.4573], ["Ge", 0.7609, 0.763, 0.4625], ["Si", 0.1167, 0.3872, 0.424], ["Ge", 0.3859, 0.124, 0.4181], ["Si", 0.1148, 0.8696, 0.4244], ["Ge", 0.375, 0.6268, 0.4212], ["Si", 0.6142, 0.3653, 0.4108], ["Ge", 0.8827, 0.1244, 0.4255], ["Si", 0.613, 0.8772, 0.4215], ["Ge", 0.8815, 0.6277, 0.4172], ["Si", 0.0021, 0.2522, 0.3758], ["Ge", 0.2451, 0.996, 0.3755], ["Si", 0.0055, 0.7514, 0.3716], ["Ge", 0.245, 0.5018, 0.3738], ["Si", 0.497, 0.2428, 0.3676], ["Ge", 0.7478, 0.002, 0.3753], ["Si", 0.4994, 0.7513, 0.3733], ["Ge", 0.7483, 0.4989, 0.3719], ["Si", 0.1223, 0.125, 0.3257], ["Ge", 0.3778, 0.375, 0.3257], ["Si", 0.1223, 0.625, 0.3257], ["Ge", 0.3778, 0.875, 0.3257], ["Si", 0.6223, 0.125, 0.3257], ["Ge", 0.8778, 0.375, 0.3257], ["Si", 0.6223, 0.625, 0.3257], ["Ge", 0.8778, 0.875, 0.3257], ["Si", 0.0027, 0.0, 0.2792], ["Ge", 0.2472, 0.25, 0.2792], ["Si", 0.0027, 0.5, 0.2792], ["Ge", 0.2472, 0.75, 0.2792], ["Si", 0.5027, 0.0, 0.2792], ["Ge", 0.7472, 0.25, 0.2792], ["Si", 0.5027, 0.5, 0.2792], ["Ge", 0.7472, 0.75, 0.2792], ["Si", 0.1223, 0.375, 0.2327], ["Ge", 0.3778, 0.125, 0.2327], ["Si", 0.1223, 0.875, 0.2327], ["Ge", 0.3778, 0.625, 0.2327], ["Si", 0.6223, 0.375, 0.2327], ["Ge", 0.8778, 0.125, 0.2327], ["Si", 0.6223, 0.875, 0.2327], ["Ge", 0.8778, 0.625, 0.2327], ["Si", 0.0027, 0.25, 0.1861], ["Ge", 0.2472, 0.0, 0.1861], ["Si", 0.0027, 0.75, 0.1861], ["Ge", 0.2472, 0.5, 0.1861], ["Si", 0.5027, 0.25, 0.1861], ["Ge", 0.7472, 0.0, 0.1861], ["Si", 0.5027, 0.75, 0.1861], ["Ge", 0.7472, 0.5, 0.1861], ["Si", 0.1223, 0.125, 0.1396], ["Ge", 0.3778, 0.375, 0.1396], ["Si", 0.1223, 0.625, 0.1396], ["Ge", 0.3778, 0.875, 0.1396], ["Si", 0.6223, 0.125, 0.1396], ["Ge", 0.8778, 0.375, 0.1396], ["Si", 0.6223, 0.625, 0.1396], ["Ge", 0.8778, 0.875, 0.1396], ["Si", 0.0073, 0.9959, 0.0953], ["Ge", 0.2462, 0.2464, 0.0924], ["Si", 0.9966, 0.5066, 0.0907], ["Ge", 0.2471, 0.756, 0.0911], ["Si", 0.5002, 0.0029, 0.0916], ["Ge", 0.7479, 0.2479, 0.0922], ["Si", 0.5147, 0.4949, 0.0923], ["Ge", 0.7553, 0.7412, 0.0903], ["Si", 0.1086, 0.367, 0.0485], ["Ge", 0.374, 0.1244, 0.0417], ["Si", 0.1167, 0.8765, 0.0437], ["Ge", 0.3771, 0.6184, 0.0491], ["Si", 0.6314, 0.3745, 0.0428], ["Ge", 0.8879, 0.1204, 0.0506], ["Si", 0.6263, 0.875, 0.0485], ["Ge", 0.8705, 0.6125, 0.035], ["Si", 0.0102, 0.2293, 0.001], ["Ge", 0.218, 0.0213, 0.9928], ["Si", 0.9801, 0.7759, 0.9962], ["Ge", 0.2633, 0.4683, 0.0097], ["Si", 0.4797, 0.273, 0.9993], ["Ge", 0.7783, 0.9846, 0.0032], ["Si", 0.5149, 0.818, 0.9863], ["Ge", 0.6866, 0.5337, 0.9899], ["O", 0.0696, 0.2805, 0.8917], ["O", 0.7653, 0.1125, 0.6939], ["O", 0.574, 0.0803, 0.7566], ["O", 0.3279, 0.5543, 0.7029], ["O", 0.0566, 0.6731, 0.7782], ["O", 0.3243, 0.8619, 0.6324], ["Ti", 0.1079, 0.5599, 0.5717], ["O", 0.9124, 0.262, 0.964], ["O", 0.4492, 0.1966, 0.8206], ["O", 0.3873, 0.9614, 0.7895], ["Hf", 0.8023, 0.3666, 0.8103], ["O", 0.6267, 0.6431, 0.7721], ["O", 0.5616, 0.8451, 0.8197], ["O", 0.2675, 0.1856, 0.6366], ["Hf", 0.8747, 0.3818, 0.9164], ["O", 0.7777, 0.1227, 0.5991], ["Hf", 0.2803, 0.3835, 0.7293], ["O", 0.1515, 0.6732, 0.6124], ["Hf", 0.0916, 0.8735, 0.8912], ["O", 0.4195, 0.4188, 0.492], ["O", 0.0584, 0.7545, 0.9487], ["O", 0.3194, 0.2366, 0.8989], ["Hf", 0.7498, 0.9856, 0.742], ["O", 0.1073, 0.6139, 0.4978], ["O", 0.4822, 0.7065, 0.8831], ["Hf", 0.3866, 0.8699, 0.5654], ["O", 0.4461, 0.9704, 0.8802], ["Hf", 0.3789, 0.8249, 0.8419], ["O", 0.4587, 0.4559, 0.8965], ["O", 0.7002, 0.6147, 0.6033], ["O", 0.8799, 0.4844, 0.8546], ["O", 0.025, 0.4572, 0.6116], ["Hf", 0.0874, 0.2771, 0.6381], ["O", 0.2655, 0.009, 0.5752], ["O", 0.839, 0.8749, 0.6189], ["O", 0.6123, 0.1469, 0.8792], ["O", 0.5653, 0.8441, 0.5784], ["O", 0.2162, 0.2301, 0.7679], ["O", 0.756, 0.0461, 0.8097], ["O", 0.7942, 0.4093, 0.589], ["O", 0.0788, 0.9472, 0.768], ["Hf", 0.0963, 0.5871, 0.915], ["Ti", 0.8706, 0.5199, 0.6243], ["O", 0.9642, 0.2966, 0.7949], ["O", 0.2347, 0.5433, 0.9565], ["Hf", 0.3921, 0.5967, 0.9227], ["O", 0.2897, 0.7605, 0.5267], ["O", 0.4299, 0.2739, 0.712], ["Hf", 0.6798, 0.2542, 0.5783], ["Hf", 0.7514, 0.6315, 0.7247], ["O", 0.6098, 0.8268, 0.9442], ["O", 0.8251, 0.2543, 0.8684], ["O", 0.2624, 0.6804, 0.8843], ["O", 0.906, 0.6982, 0.6805], ["Hf", 0.4671, 0.6187, 0.7466], ["Ti", 0.1778, 0.1651, 0.9021], ["O", 0.4423, 0.9631, 0.51], ["O", 0.8417, 0.7676, 0.7668], ["O", 0.234, 0.4693, 0.5633], ["O", 0.9778, 0.502, 0.9472], ["O", 0.7096, 0.3123, 0.7505], ["Hf", 0.8965, 0.6462, 0.8182], ["Hf", 0.0075, 0.8126, 0.7351], ["Hf", 0.4632, 0.9507, 0.7185], ["Hf", 0.5335, 0.5262, 0.6286], ["Hf", 0.391, 0.3643, 0.5548], ["O", 0.3864, 0.3826, 0.9864], ["O", 0.0224, 0.9878, 0.5214], ["Hf", 0.8944, 0.0429, 0.6456], ["O", 0.1405, 0.1281, 0.4698], ["O", 0.4061, 0.7746, 0.7124], ["O", 0.4989, 0.2159, 0.5778], ["O", 0.2855, 0.241, 0.5209], ["O", 0.831, 0.5243, 0.7717], ["Hf", 0.4445, 0.2162, 0.6467], ["O", 0.3479, 0.6831, 0.7977], ["O", 0.4302, 0.6958, 0.983], ["O", 0.2081, 0.8888, 0.8415], ["O", 0.9301, 0.6582, 0.5905], ["O", 0.5672, 0.4499, 0.5646], ["Hf", 0.4923, 0.2869, 0.8802], ["Hf", 0.8081, 0.0782, 0.8758], ["Hf", 0.5579, 0.0324, 0.8247], ["O", 0.6207, 0.3513, 0.8295], ["O", 0.168, 0.1296, 0.8411], ["O", 0.068, 0.2165, 0.5752], ["Hf", 0.2918, 0.7017, 0.6627], ["O", 0.7233, 0.3184, 0.5142], ["Ti", 0.9997, 0.7691, 0.6336], ["O", 0.4056, 0.3963, 0.6247], ["O", 0.7257, 0.4404, 0.9412], ["O", 0.9612, 0.9865, 0.8827], ["O", 0.443, 0.4439, 0.7694], ["Hf", 0.1521, 0.1057, 0.5376], ["O", 0.4783, 0.0477, 0.6633], ["O", 0.517, 0.2085, 0.9515], ["O", 0.4163, 0.6482, 0.6168], ["O", 0.0552, 0.9224, 0.6219], ["O", 0.1937, 0.4582, 0.7829], ["O", 0.879, 0.8734, 0.9806], ["O", 0.7498, 0.7048, 0.5205], ["O", 0.1575, 0.3792, 0.6849], ["Hf", 0.6437, 0.7802, 0.8761], ["O", 0.7965, 0.7118, 0.8653], ["Hf", 0.7252, 0.7824, 0.5815], ["O", 0.442, 0.9444, 0.977], ["Hf", 0.7293, 0.5117, 0.5324], ["O", 0.8058, 0.4829, 0.6803], ["O", 0.9133, 0.267, 0.6551], ["Hf", 0.1885, 0.6136, 0.8174], ["O", 0.1239, 0.1572, 0.9763], ["O", 0.2782, 0.0104, 0.7134], ["O", 0.6191, 0.117, 0.4858], ["O", 0.6263, 0.3055, 0.6449], ["O", 0.1278, 0.7813, 0.6858], ["Hf", 0.559, 0.0249, 0.9309], ["Hf", 0.5341, 0.2891, 0.7712], ["O", 0.6347, 0.8746, 0.7175], ["Hf", 0.2206, 0.0444, 0.7804], ["O", 0.139, 0.4819, 0.8616], ["Hf", 0.7648, 0.2962, 0.6864], ["O", 0.196, 0.9856, 0.932], ["O", 0.623, 0.5491, 0.4806], ["O", 0.8527, 0.886, 0.4795], ["O", 0.9099, 0.4929, 0.5104], ["O", 0.8989, 0.939, 0.705], ["O", 0.0409, 0.7029, 0.862], ["O", 0.0625, 0.1073, 0.6649], ["Hf", 0.1195, 0.3128, 0.8215], ["O", 0.7359, 0.0568, 0.9513], ["Hf", 0.2146, 0.0088, 0.6475], ["O", 0.679, 0.951, 0.8801], ["O", 0.5884, 0.5812, 0.6913]]}, "definitions": "The barrier for holes is the channel's valence edge less the insulator's, and that for electrons is the insulator's conduction edge less the channel's. By our own rule, the glass's valence edge passes over one filled level for every 20 anions, which in oxides usually puts it 0.2 to 0.7 eV under the highest, and with nitrogen can put it further. Its conduction edge passes over up to as many empty levels that are spread over fewer than ten atoms.", "run_times": ["r²SCAN and HSE06 on the channel's crystal in our DFT code (8 atoms): 40 s on 16 vCPUs (AMD EPYC).", "melt, quench and vibrations of the glass with PET-MAD, 6 runs (99 atoms): 1,401 to 1,451 s each on 4 vCPUs (AMD EPYC).", "r²SCAN relaxation of the glass in our DFT code, 6 runs (99 atoms): 182 to 562 s each on 16 vCPUs (AMD EPYC).", "levels of the glass in our DFT code, once with HSE06 and twice with dielectric-dependent PBE0, 6 runs (99 atoms): 435 to 839 s each on 16 vCPUs (AMD EPYC, Intel Xeon).", "melt and quench of the insulator on the channel with PET-MAD, 10 runs (221 atoms): 618 to 2,094 s each on 16 vCPUs (AMD EPYC, Intel Xeon).", "r²SCAN relaxation of the stack in our DFT code, 10 runs (221 atoms): 302 to 654 s each on 16 vCPUs (Intel Xeon)."]}